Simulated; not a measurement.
{"formula": "ScAlCO", "space_group": "P6_3mc", "property": "point defect", "of": {"defect": "B on C's site"}, "method": {"name": "DD-RSH-CAM supercell at one k-point, with the atoms held where r²SCAN left them after a search in PBEsol, and corrected for its size", "program": "VASP 6.6.1, with our DFT code for the band gap and the permittivities, and pydefect 0.10.1 for the correction", "known_error": "Four deep acceptors' levels were 0.4 to 1.2 eV deeper than measured."}, "notes": ["Charges from +1 to −1 were calculated, in a supercell of 72 atoms whose images lie 9.7 Å apart. There, at one mean-value k-point, away from Γ, VASP relaxed nine defect structures with PBEsol, and then, with r²SCAN, the best at each charge that the defect held. A relaxation stops, often at its first step in the second functional, once it is predicted to gain under 4 meV more in the first or 8 meV in the second, and that gain is counted. One that runs out of steps may have up to 50 meV left. The size correction (after Kumagai and Oba) uses a static permittivity of 13 to 22 by axis.", "VASP then ran DD-RSH-CAM on four of the defect's structures and on the perfect cell, with the atoms held. Those are the states that were stable in r²SCAN or might become so, and the hybrid hasn't tested any other charge. The valence-band top is the perfect cell's highest level, moved by r²SCAN's step from its k-point to the true top, and the gap of 2.5 eV is DD-RSH-CAM's by our DFT code. DD-RSH-CAM's share of exact exchange falls from 100% at short range to 14% at long range, which is the inverse of the crystal's electronic permittivity, and is half way between at 0.3 Å.", "Each charge's spin was chosen at a k-point that splits degenerate levels, and in PBEsol unless another came close there, so a higher one may be the true one. Only the nearest neighbours are listed, so longer bonds may be left out.", "In our tests on nine oxides of Zn, Cd or main-group metals, DD-RSH-CAM's gap was always wider than the measured one, by 0.7 eV on average. So this gap may be too wide, and levels may lie nearer one edge or both than is given.", "The remaining notes are on the crystal's structure and ground state.", "The gap in r²SCAN is typically 20 to 30% too narrow, by our tests."], "caution": "Some of these results are doubtful; see the notes after them.", "values": {"host_band_gap_eV": 2.49, "stable_charges": [1, 0, -1], "transition_levels": [{"charges": "+1/0", "above_valence_band_eV": 0.46, "below_conduction_band_eV": 2.03}, {"charges": "0/-1", "above_valence_band_eV": 1.03, "below_conduction_band_eV": 1.46}]}, "structure": {"cell": {"a": 3.245, "c": 10.177}, "sites": [["Sc", "2b", "1/3", "2/3", 0], ["Al", "2a", 0, 0, 0.2167], ["C", "2b", "1/3", "2/3", 0.6381], ["O", "2a", 0, 0, 0.3932]], "relaxed_in": "r²SCAN", "starting_structure": "a calculated one from the Materials Project"}, "ground_state": {"method": "r²SCAN", "program": "our DFT code", "energy_above_hull_meV_per_atom": 0, "magnetic_order": "none"}, "notes_on_the_results": {"notes": ["As the Fermi level rises through the gap, the defect's charge goes from +1 to 0, then −1. (+1/0) lies 0.46 eV above the valence-band top and 2.03 eV below the conduction-band bottom. (0/−1) lies 1.03 eV above the valence-band top and 1.46 eV below the conduction-band bottom.", "Counting from the valence-band top, the study from r²SCAN's energies, in HSE06's gap of 2.2 eV, has (+1/0) unsettled at 0.24 eV; (0/−1) at 0.83 eV. That puts (0/−1) 1.34 eV below HSE06's conduction-band bottom. That study's energy at a charge of 0 isn't plain r²SCAN's, whose self-interaction tends to spread a carrier. The trapped hole's energy is taken from its orbital, as calculated in the same structure without that carrier.", "At a charge of −1, it has 3 Al at 2.08 Å and 3 Sc at 2.33 Å, where C had 3 Al at 2.04 Å and 3 Sc at 2.34 Å. At a charge of 0, with one unpaired electron and 33% of the atoms' spin on one B, it has 3 Al at 2.09 to 2.13 Å and 3 Sc at 2.35 to 2.38 Å, where C had 3 Al at 2.04 Å and 3 Sc at 2.34 Å. At a charge of +1, with two unpaired electrons and 36% of the atoms' spin on one B, it has 3 Al at 2.15 Å and 3 Sc at 2.42 Å, where C had 3 Al at 2.04 Å and 3 Sc at 2.34 Å.", "With self-interaction taken out, the study in r²SCAN traps a hole 0.83 eV from the valence-band top, at a charge of 0. Methods can differ by half an eV or more on such a carrier, even on one structure.", "In r²SCAN another spin lay about as low at a charge of +1. The hybrid wasn't run with that spin, so such a charge may be more stable than it seems here."]}, "run_times": {"this_property": ["Our DFT code, r²SCAN DFPT permittivity and Born charges with their ground state (8 atoms, 243 k-points, 576-point k-mesh for the density and further k-points of its own for the field's response): 20 s on 4 vCPUs (AMD EPYC 9R45).", "Our DFT code, RPA@r²SCAN dielectric matrix at one q-point with its ground state (8 atoms, 9 k-points, 833 empty bands, 150 eV screening cutoff): 13 s on 4 vCPUs (AMD EPYC).", "Our DFT code, DD-RSH-CAM single point (8 atoms, 147 k-points): 19 s on 16 vCPUs (AMD EPYC).", "Our DFT code, DD-RSH-CAM's screened stand-in single point with band energies (8 atoms, 147 k-points, bands at 2 k-points): 32 s on 16 vCPUs (AMD EPYC).", "Our DFT code, r²SCAN single point (8 atoms, 147 k-points): 4 s on 4 vCPUs (Intel Xeon 6975P-C).", "Our DFT code, HSE06 single point with band energies (8 atoms, 147 k-points, bands at 2 k-points): 23 s on 16 vCPUs (AMD EPYC).", "Our DFT code, r²SCAN single point with band energies (8 atoms, 243 k-points, bands at 4 k-points): 5 s on 4 vCPUs (AMD EPYC).", "Our DFT code, r²SCAN DFPT Γ-point phonons, permittivity and Born charges with their ground state (8 atoms, 243 k-points, 576-point k-mesh for the density and further k-points of its own for the field's response): 21 s on 16 vCPUs (AMD EPYC).", "pydefect, finite-size charge corrections, 17 runs: 3 to 4 s each on 4 vCPUs (AMD EPYC), summing to 54 s.", "Its runs, timed or not, include those on the perfect crystal, and the semilocal search for the defect's structures."]}}